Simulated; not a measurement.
{"series": "Core levels after adsorption of AlMe2(OiPr) on the close-packed faces of bare metals", "what_changes": "the metal", "about": "These values are gathered from the members' own records, and the series may have further members that aren't given here. A pair of members is compared in the methods that have both. The methods disagree on it if two put it in opposite orders, each by more than any stated margin, and it's otherwise too close to tell if one is within that margin. Signs are counted likewise. A percentage is null where the mean size is within the margin. Agreement between methods doesn't show that they're right.", "quantities": [{"quantity": "Al 2p3/2 binding energy from the Fermi level, in eV", "methods_and_checks": ["Plane-wave PAW DFT in VASP 6.6.1, as the difference of total energies with and without a core hole, corrected on a surface for the hole's periodic images. Each functional takes the same structure, which r²SCAN+rVV10 in our DFT code relaxed, mostly from a learned potential's proposal. Each element's binding energies are tied to one measured line, so the functionals' agreement on their size shows little, and it's their changes between members that test them. The runs have a frozen core, and on our test molecules r²SCAN's 2p shifts of Al, Si, P and S were on average 6 to 7% larger than all-electron PySCF's, by up to 0.6 eV, and some metals' were off by as large a share or more. A small shift whose initial- and final-state parts nearly cancel can be off by a larger one. A member with unlike atoms of an element gives the sort that its note names. Unless the quantity names an element, that atom can be of another element from one member to the next, as the one that binds comes first. Outside metals each face has its own zero, its vacuum level, so a change of binding energy between faces includes that of their potentials, and spectra wouldn't show it as it stands. Members can differ in their site and coverage, and their own records have the known errors."], "members": [{"member": "bare Al(111)", "note": "2p3/2 of Al in AlMe2(OiPr), bonded to O and 2 C; its sort is unchecked against measurements", "r²SCAN": 72.95, "RPBE": 72.96, "PBEsol": 72.92}, {"member": "bare Cu(111)", "note": "2p3/2 of Al in AlMe2(OiPr), bonded to O and 2 C, and to 2 Cu of the surface; its sort is unchecked against measurements", "r²SCAN": 72.3, "RPBE": 72.36, "PBEsol": 72.28}, {"member": "bare Mo(110)", "note": "2p3/2 of Al in AlMe2(OiPr), bonded to O and 2 C, and to 2 Mo of the surface; its sort is unchecked against measurements", "r²SCAN": 72.73, "RPBE": 72.77, "PBEsol": 72.71}, {"member": "bare Ru(0001)", "note": "2p3/2 of Al in AlMe2(OiPr), bonded to O and 2 C, and to 3 Ru of the surface; its sort is unchecked against measurements", "r²SCAN": 72.85, "RPBE": 72.86, "PBEsol": 72.77}, {"member": "bare Rh(111)", "note": "2p3/2 of Al in AlMe2(OiPr), bonded to O and 2 C, and to 2 Rh of the surface; its own record has a doubt; its sort is unchecked against measurements", "r²SCAN": 72.79, "RPBE": 72.81, "PBEsol": 72.72}, {"member": "bare W(110)", "note": "2p3/2 of Al in AlMe2(OiPr), bonded to O and 2 C, and to 2 W of the surface; its sort is unchecked against measurements", "r²SCAN": 72.7, "RPBE": 72.76, "PBEsol": 72.71}, {"member": "bare Ir(111)", "note": "2p3/2 of Al in AlMe2(OiPr), bonded to O and 2 C, and to 2 Ir of the surface; its own record has a doubt; its sort is unchecked against measurements", "r²SCAN": 72.88, "RPBE": 72.92, "PBEsol": 72.83}], "agreement": {"margin": 0.1, "all methods": {"on_each_member's_sign": {"agree": 7, "disagree": 0}, "on_each_pair's_order": {"agree": 11, "disagree": 0, "too_close_to_tell": 10}}, "RPBE against r²SCAN": {"on_each_member's_sign": {"agree": 7, "disagree": 0}, "on_each_pair's_order": {"agree": 11, "disagree": 0, "too_close_to_tell": 10}, "mean_difference": 0.0343, "mean_absolute_difference_as_percent_of_the_mean_size": 0.0, "mean_absolute_difference_in_changes_between_members_as_percent_of_their_mean_size": 11.1}, "PBEsol against r²SCAN": {"on_each_member's_sign": {"agree": 7, "disagree": 0}, "on_each_pair's_order": {"agree": 11, "disagree": 0, "too_close_to_tell": 10}, "mean_difference": -0.0371, "mean_absolute_difference_as_percent_of_the_mean_size": 0.1, "mean_absolute_difference_in_changes_between_members_as_percent_of_their_mean_size": 16.5}}}, {"quantity": "shift from free AlMe2(OiPr)'s Al bonded to O and 2 C, in eV", "methods_and_checks": ["Plane-wave PAW DFT in VASP 6.6.1, as the difference of total energies with and without a core hole, corrected on a surface for the hole's periodic images. Each functional takes the same structure, which r²SCAN+rVV10 in our DFT code relaxed, mostly from a learned potential's proposal. Each element's binding energies are tied to one measured line, so the functionals' agreement on their size shows little, and it's their changes between members that test them. The runs have a frozen core, and on our test molecules r²SCAN's 2p shifts of Al, Si, P and S were on average 6 to 7% larger than all-electron PySCF's, by up to 0.6 eV, and some metals' were off by as large a share or more. A small shift whose initial- and final-state parts nearly cancel can be off by a larger one. A member with unlike atoms of an element gives the sort that its note names. Unless the quantity names an element, that atom can be of another element from one member to the next, as the one that binds comes first. Outside metals each face has its own zero, its vacuum level, so a change of binding energy between faces includes that of their potentials, and spectra wouldn't show it as it stands. Members can differ in their site and coverage, and their own records have the known errors."], "members": [{"member": "bare Al(111)", "note": "2p3/2 of Al in AlMe2(OiPr), bonded to O and 2 C; counted from free AlMe2(OiPr)'s Al bonded to O and 2 C; its sort is unchecked against measurements", "r²SCAN": -2.42, "RPBE": -2.42, "PBEsol": -2.35}, {"member": "bare Cu(111)", "note": "2p3/2 of Al in AlMe2(OiPr), bonded to O and 2 C, and to 2 Cu of the surface; counted from free AlMe2(OiPr)'s Al bonded to O and 2 C; its sort is unchecked against measurements", "r²SCAN": -2.29, "RPBE": -2.37, "PBEsol": -2.17}, {"member": "bare Mo(110)", "note": "2p3/2 of Al in AlMe2(OiPr), bonded to O and 2 C, and to 2 Mo of the surface; counted from free AlMe2(OiPr)'s Al bonded to O and 2 C; its sort is unchecked against measurements", "r²SCAN": -2.07, "RPBE": -2.13, "PBEsol": -1.92}, {"member": "bare Ru(0001)", "note": "2p3/2 of Al in AlMe2(OiPr), bonded to O and 2 C, and to 3 Ru of the surface; counted from free AlMe2(OiPr)'s Al bonded to O and 2 C; its sort is unchecked against measurements", "r²SCAN": -1.54, "RPBE": -1.62, "PBEsol": -1.43}, {"member": "bare Rh(111)", "note": "2p3/2 of Al in AlMe2(OiPr), bonded to O and 2 C, and to 2 Rh of the surface; counted from free AlMe2(OiPr)'s Al bonded to O and 2 C; its own record has a doubt; its sort is unchecked against measurements", "r²SCAN": -1.52, "RPBE": -1.56, "PBEsol": -1.37}, {"member": "bare W(110)", "note": "2p3/2 of Al in AlMe2(OiPr), bonded to O and 2 C, and to 2 W of the surface; counted from free AlMe2(OiPr)'s Al bonded to O and 2 C; its sort is unchecked against measurements", "r²SCAN": -1.82, "RPBE": -1.91, "PBEsol": -1.75}, {"member": "bare Ir(111)", "note": "2p3/2 of Al in AlMe2(OiPr), bonded to O and 2 C, and to 2 Ir of the surface; counted from free AlMe2(OiPr)'s Al bonded to O and 2 C; its own record has a doubt; its sort is unchecked against measurements", "r²SCAN": -0.99, "RPBE": -1.07, "PBEsol": -0.9}], "agreement": {"margin": 0.1, "all methods": {"on_each_member's_sign": {"agree": 7, "disagree": 0}, "on_each_pair's_order": {"agree": 19, "disagree": 0, "too_close_to_tell": 2}}, "RPBE against r²SCAN": {"on_each_member's_sign": {"agree": 7, "disagree": 0}, "on_each_pair's_order": {"agree": 19, "disagree": 0, "too_close_to_tell": 2}, "mean_difference": -0.0614, "mean_absolute_difference_as_percent_of_the_mean_size": 3.4, "mean_absolute_difference_in_changes_between_members_as_percent_of_their_mean_size": 5.8}, "PBEsol against r²SCAN": {"on_each_member's_sign": {"agree": 7, "disagree": 0}, "on_each_pair's_order": {"agree": 20, "disagree": 0, "too_close_to_tell": 1}, "mean_difference": 0.109, "mean_absolute_difference_as_percent_of_the_mean_size": 6.0, "mean_absolute_difference_in_changes_between_members_as_percent_of_their_mean_size": 6.8}}}, {"quantity": "O 1s binding energy from the Fermi level, in eV", "methods_and_checks": ["Plane-wave PAW DFT in VASP 6.6.1, as the difference of total energies with and without a core hole, corrected on a surface for the hole's periodic images. Each functional takes the same structure, which r²SCAN+rVV10 in our DFT code relaxed, mostly from a learned potential's proposal. Each element's binding energies are tied to one measured line, so the functionals' agreement on their size shows little, and it's their changes between members that test them. The runs have a frozen core, and on our test molecules r²SCAN's 2p shifts of Al, Si, P and S were on average 6 to 7% larger than all-electron PySCF's, by up to 0.6 eV, and some metals' were off by as large a share or more. A small shift whose initial- and final-state parts nearly cancel can be off by a larger one. A member with unlike atoms of an element gives the sort that its note names. Unless the quantity names an element, that atom can be of another element from one member to the next, as the one that binds comes first. Outside metals each face has its own zero, its vacuum level, so a change of binding energy between faces includes that of their potentials, and spectra wouldn't show it as it stands. Members can differ in their site and coverage, and their own records have the known errors."], "members": [{"member": "bare Al(111)", "note": "1s of O in AlMe2(OiPr), bonded to C and Al, and to Al of the surface; its sort is unchecked against measurements", "r²SCAN": 532.2, "RPBE": 532.13, "PBEsol": 532.3}, {"member": "bare Cu(111)", "note": "1s of O in AlMe2(OiPr), bonded to C and Al, and to Cu of the surface; its sort is unchecked against measurements", "r²SCAN": 530.86, "RPBE": 530.86, "PBEsol": 530.97}, {"member": "bare Mo(110)", "note": "1s of O in AlMe2(OiPr), bonded to C and Al, and to 2 Mo of the surface; its sort is unchecked against measurements", "r²SCAN": 532.1, "RPBE": 532.06, "PBEsol": 532.23}, {"member": "bare Ru(0001)", "note": "1s of O in AlMe2(OiPr), bonded to C and Al, and to Ru of the surface; its sort is unchecked against measurements", "r²SCAN": 531.41, "RPBE": 531.37, "PBEsol": 531.51}, {"member": "bare Rh(111)", "note": "1s of O in AlMe2(OiPr), bonded to C and Al, and to Rh of the surface; its own record has a doubt; its sort is unchecked against measurements", "r²SCAN": 531.01, "RPBE": 530.99, "PBEsol": 531.12}, {"member": "bare W(110)", "note": "1s of O in AlMe2(OiPr), bonded to C and Al, and to W of the surface; its sort is unchecked against measurements", "r²SCAN": 531.66, "RPBE": 531.67, "PBEsol": 531.85}, {"member": "bare Ir(111)", "note": "1s of O in AlMe2(OiPr), bonded to C and Al, and to Ir of the surface; its own record has a doubt; its sort is unchecked against measurements", "r²SCAN": 531.03, "RPBE": 531.05, "PBEsol": 531.2}], "agreement": {"margin": 0.1, "all methods": {"on_each_member's_sign": {"agree": 7, "disagree": 0}, "on_each_pair's_order": {"agree": 19, "disagree": 0, "too_close_to_tell": 2}}, "RPBE against r²SCAN": {"on_each_member's_sign": {"agree": 7, "disagree": 0}, "on_each_pair's_order": {"agree": 19, "disagree": 0, "too_close_to_tell": 2}, "mean_difference": -0.02, "mean_absolute_difference_as_percent_of_the_mean_size": 0.0, "mean_absolute_difference_in_changes_between_members_as_percent_of_their_mean_size": 6.0}, "PBEsol against r²SCAN": {"on_each_member's_sign": {"agree": 7, "disagree": 0}, "on_each_pair's_order": {"agree": 19, "disagree": 0, "too_close_to_tell": 2}, "mean_difference": 0.13, "mean_absolute_difference_as_percent_of_the_mean_size": 0.0, "mean_absolute_difference_in_changes_between_members_as_percent_of_their_mean_size": 6.3}}}, {"quantity": "shift from free AlMe2(OiPr)'s O bonded to C and Al, in eV", "methods_and_checks": ["Plane-wave PAW DFT in VASP 6.6.1, as the difference of total energies with and without a core hole, corrected on a surface for the hole's periodic images. Each functional takes the same structure, which r²SCAN+rVV10 in our DFT code relaxed, mostly from a learned potential's proposal. Each element's binding energies are tied to one measured line, so the functionals' agreement on their size shows little, and it's their changes between members that test them. The runs have a frozen core, and on our test molecules r²SCAN's 2p shifts of Al, Si, P and S were on average 6 to 7% larger than all-electron PySCF's, by up to 0.6 eV, and some metals' were off by as large a share or more. A small shift whose initial- and final-state parts nearly cancel can be off by a larger one. A member with unlike atoms of an element gives the sort that its note names. Unless the quantity names an element, that atom can be of another element from one member to the next, as the one that binds comes first. Outside metals each face has its own zero, its vacuum level, so a change of binding energy between faces includes that of their potentials, and spectra wouldn't show it as it stands. Members can differ in their site and coverage, and their own records have the known errors."], "members": [{"member": "bare Al(111)", "note": "1s of O in AlMe2(OiPr), bonded to C and Al, and to Al of the surface; counted from free AlMe2(OiPr)'s O bonded to C and Al; its sort is unchecked against measurements", "r²SCAN": -0.53, "RPBE": -0.6, "PBEsol": -0.52}, {"member": "bare Cu(111)", "note": "1s of O in AlMe2(OiPr), bonded to C and Al, and to Cu of the surface; counted from free AlMe2(OiPr)'s O bonded to C and Al; its sort is unchecked against measurements", "r²SCAN": -1.09, "RPBE": -1.23, "PBEsol": -1.03}, {"member": "bare Mo(110)", "note": "1s of O in AlMe2(OiPr), bonded to C and Al, and to 2 Mo of the surface; counted from free AlMe2(OiPr)'s O bonded to C and Al; its sort is unchecked against measurements", "r²SCAN": -0.07, "RPBE": -0.19, "PBEsol": 0.05}, {"member": "bare Ru(0001)", "note": "1s of O in AlMe2(OiPr), bonded to C and Al, and to Ru of the surface; counted from free AlMe2(OiPr)'s O bonded to C and Al; its sort is unchecked against measurements", "r²SCAN": -0.34, "RPBE": -0.46, "PBEsol": -0.24}, {"member": "bare Rh(111)", "note": "1s of O in AlMe2(OiPr), bonded to C and Al, and to Rh of the surface; counted from free AlMe2(OiPr)'s O bonded to C and Al; its own record has a doubt; its sort is unchecked against measurements", "r²SCAN": -0.65, "RPBE": -0.74, "PBEsol": -0.51}, {"member": "bare W(110)", "note": "1s of O in AlMe2(OiPr), bonded to C and Al, and to W of the surface; counted from free AlMe2(OiPr)'s O bonded to C and Al; its sort is unchecked against measurements", "r²SCAN": -0.22, "RPBE": -0.34, "PBEsol": -0.16}, {"member": "bare Ir(111)", "note": "1s of O in AlMe2(OiPr), bonded to C and Al, and to Ir of the surface; counted from free AlMe2(OiPr)'s O bonded to C and Al; its own record has a doubt; its sort is unchecked against measurements", "r²SCAN": -0.21, "RPBE": -0.3, "PBEsol": -0.08}], "agreement": {"margin": 0.1, "all methods": {"on_each_member's_sign": {"agree": 5, "disagree": 0, "too_close_to_tell": 2}, "on_each_pair's_order": {"agree": 18, "disagree": 0, "too_close_to_tell": 3}}, "RPBE against r²SCAN": {"on_each_member's_sign": {"agree": 6, "disagree": 0, "too_close_to_tell": 1}, "on_each_pair's_order": {"agree": 20, "disagree": 0, "too_close_to_tell": 1}, "mean_difference": -0.107, "mean_absolute_difference_as_percent_of_the_mean_size": 24.1, "mean_absolute_difference_in_changes_between_members_as_percent_of_their_mean_size": 7.1}, "PBEsol against r²SCAN": {"on_each_member's_sign": {"agree": 5, "disagree": 0, "too_close_to_tell": 2}, "on_each_pair's_order": {"agree": 18, "disagree": 0, "too_close_to_tell": 3}, "mean_difference": 0.0886, "mean_absolute_difference_as_percent_of_the_mean_size": 19.9, "mean_absolute_difference_in_changes_between_members_as_percent_of_their_mean_size": 13.9}}}, {"quantity": "C 1s binding energy from the Fermi level, in eV", "methods_and_checks": ["Plane-wave PAW DFT in VASP 6.6.1, as the difference of total energies with and without a core hole, corrected on a surface for the hole's periodic images. Each functional takes the same structure, which r²SCAN+rVV10 in our DFT code relaxed, mostly from a learned potential's proposal. Each element's binding energies are tied to one measured line, so the functionals' agreement on their size shows little, and it's their changes between members that test them. The runs have a frozen core, and on our test molecules r²SCAN's 2p shifts of Al, Si, P and S were on average 6 to 7% larger than all-electron PySCF's, by up to 0.6 eV, and some metals' were off by as large a share or more. A small shift whose initial- and final-state parts nearly cancel can be off by a larger one. A member with unlike atoms of an element gives the sort that its note names. Unless the quantity names an element, that atom can be of another element from one member to the next, as the one that binds comes first. Outside metals each face has its own zero, its vacuum level, so a change of binding energy between faces includes that of their potentials, and spectra wouldn't show it as it stands. Members can differ in their site and coverage, and their own records have the known errors."], "members": [{"member": "bare Al(111)", "note": "1s of C in AlMe2(OiPr), bonded to H, O and 2 C; its sort is unchecked against measurements", "r²SCAN": 286.74, "RPBE": 286.66, "PBEsol": 286.72}, {"member": "bare Cu(111)", "note": "1s of C in AlMe2(OiPr), bonded to 3 H and Al; its sort is unchecked against measurements", "r²SCAN": 282.82, "RPBE": 282.92, "PBEsol": 282.88}, {"member": "bare Mo(110)", "note": "1s of C in AlMe2(OiPr), bonded to 3 H and Al, and to Mo of the surface; its sort is unchecked against measurements", "r²SCAN": 283.52, "RPBE": 283.56, "PBEsol": 283.59}, {"member": "bare Ru(0001)", "note": "1s of C in AlMe2(OiPr), bonded to 3 H and Al, and to Ru of the surface; its sort is unchecked against measurements", "r²SCAN": 283.46, "RPBE": 283.51, "PBEsol": 283.52}, {"member": "bare Rh(111)", "note": "1s of C in AlMe2(OiPr), bonded to 3 H and Al, and to Rh of the surface; its own record has a doubt; its sort is unchecked against measurements", "r²SCAN": 283.62, "RPBE": 283.67, "PBEsol": 283.67}, {"member": "bare W(110)", "note": "1s of C in AlMe2(OiPr), bonded to 3 H and Al, and to W of the surface; its sort is unchecked against measurements", "r²SCAN": 283.4, "RPBE": 283.48, "PBEsol": 283.54}, {"member": "bare Ir(111)", "note": "1s of C in AlMe2(OiPr), bonded to 3 H and Al, and to Ir of the surface; its own record has a doubt; its sort is unchecked against measurements", "r²SCAN": 283.6, "RPBE": 283.69, "PBEsol": 283.7}]}, {"quantity": "shift from free AlMe2(OiPr)'s C bonded to H, O and 2 C, in eV", "methods_and_checks": ["Plane-wave PAW DFT in VASP 6.6.1, as the difference of total energies with and without a core hole, corrected on a surface for the hole's periodic images. Each functional takes the same structure, which r²SCAN+rVV10 in our DFT code relaxed, mostly from a learned potential's proposal. Each element's binding energies are tied to one measured line, so the functionals' agreement on their size shows little, and it's their changes between members that test them. The runs have a frozen core, and on our test molecules r²SCAN's 2p shifts of Al, Si, P and S were on average 6 to 7% larger than all-electron PySCF's, by up to 0.6 eV, and some metals' were off by as large a share or more. A small shift whose initial- and final-state parts nearly cancel can be off by a larger one. A member with unlike atoms of an element gives the sort that its note names. Unless the quantity names an element, that atom can be of another element from one member to the next, as the one that binds comes first. Outside metals each face has its own zero, its vacuum level, so a change of binding energy between faces includes that of their potentials, and spectra wouldn't show it as it stands. Members can differ in their site and coverage, and their own records have the known errors."], "members": [{"member": "bare Al(111)", "note": "1s of C in AlMe2(OiPr), bonded to H, O and 2 C; counted from free AlMe2(OiPr)'s C bonded to H, O and 2 C; its sort is unchecked against measurements", "r²SCAN": -1.08, "RPBE": -1.16, "PBEsol": -1.12}, {"member": "bare Cu(111)", "note": "1s of C in AlMe2(OiPr), bonded to H, O and 2 C; counted from free AlMe2(OiPr)'s C bonded to H, O and 2 C; its sort is unchecked against measurements", "r²SCAN": -0.91, "RPBE": -1.06, "PBEsol": -0.91}, {"member": "bare Mo(110)", "note": "1s of C in AlMe2(OiPr), bonded to H, O and 2 C; counted from free AlMe2(OiPr)'s C bonded to H, O and 2 C; its sort is unchecked against measurements", "r²SCAN": -0.92, "RPBE": -1.08, "PBEsol": -0.91}, {"member": "bare Ru(0001)", "note": "1s of C in AlMe2(OiPr), bonded to H, O and 2 C; counted from free AlMe2(OiPr)'s C bonded to H, O and 2 C; its sort is unchecked against measurements", "r²SCAN": -0.73, "RPBE": -0.86, "PBEsol": -0.71}, {"member": "bare Rh(111)", "note": "1s of C in AlMe2(OiPr), bonded to H, O and 2 C; counted from free AlMe2(OiPr)'s C bonded to H, O and 2 C; its own record has a doubt; its sort is unchecked against measurements", "r²SCAN": -0.82, "RPBE": -0.93, "PBEsol": -0.78}, {"member": "bare W(110)", "note": "1s of C in AlMe2(OiPr), bonded to H, O and 2 C; counted from free AlMe2(OiPr)'s C bonded to H, O and 2 C; its sort is unchecked against measurements", "r²SCAN": -0.74, "RPBE": -0.9, "PBEsol": -0.77}, {"member": "bare Ir(111)", "note": "1s of C in AlMe2(OiPr), bonded to H, O and 2 C; counted from free AlMe2(OiPr)'s C bonded to H, O and 2 C; its own record has a doubt; its sort is unchecked against measurements", "r²SCAN": -0.71, "RPBE": -0.81, "PBEsol": -0.65}], "agreement": {"margin": 0.1, "all methods": {"on_each_member's_sign": {"agree": 7, "disagree": 0}, "on_each_pair's_order": {"agree": 11, "disagree": 0, "too_close_to_tell": 10}}, "RPBE against r²SCAN": {"on_each_member's_sign": {"agree": 7, "disagree": 0}, "on_each_pair's_order": {"agree": 11, "disagree": 0, "too_close_to_tell": 10}, "mean_difference": -0.127, "mean_absolute_difference_as_percent_of_the_mean_size": 15.1, "mean_absolute_difference_in_changes_between_members_as_percent_of_their_mean_size": 24.1}, "PBEsol against r²SCAN": {"on_each_member's_sign": {"agree": 7, "disagree": 0}, "on_each_pair's_order": {"agree": 13, "disagree": 0, "too_close_to_tell": 8}, "mean_difference": 0.00857, "mean_absolute_difference_as_percent_of_the_mean_size": 3.4, "mean_absolute_difference_in_changes_between_members_as_percent_of_their_mean_size": 27.7}}}, {"quantity": "shift from free AlMe2(OiPr)'s C bonded to 3 H and Al, in eV", "methods_and_checks": ["Plane-wave PAW DFT in VASP 6.6.1, as the difference of total energies with and without a core hole, corrected on a surface for the hole's periodic images. Each functional takes the same structure, which r²SCAN+rVV10 in our DFT code relaxed, mostly from a learned potential's proposal. Each element's binding energies are tied to one measured line, so the functionals' agreement on their size shows little, and it's their changes between members that test them. The runs have a frozen core, and on our test molecules r²SCAN's 2p shifts of Al, Si, P and S were on average 6 to 7% larger than all-electron PySCF's, by up to 0.6 eV, and some metals' were off by as large a share or more. A small shift whose initial- and final-state parts nearly cancel can be off by a larger one. A member with unlike atoms of an element gives the sort that its note names. Unless the quantity names an element, that atom can be of another element from one member to the next, as the one that binds comes first. Outside metals each face has its own zero, its vacuum level, so a change of binding energy between faces includes that of their potentials, and spectra wouldn't show it as it stands. Members can differ in their site and coverage, and their own records have the known errors."], "members": [{"member": "bare Al(111)", "note": "1s of C in AlMe2(OiPr), bonded to 3 H and Al; counted from free AlMe2(OiPr)'s C bonded to 3 H and Al; its sort is unchecked against measurements", "r²SCAN": -2.0, "RPBE": -2.05, "PBEsol": -1.99}, {"member": "bare Cu(111)", "note": "1s of C in AlMe2(OiPr), bonded to 3 H and Al; counted from free AlMe2(OiPr)'s C bonded to 3 H and Al; its sort is unchecked against measurements", "r²SCAN": -1.9, "RPBE": -2.04, "PBEsol": -1.88}, {"member": "bare Mo(110)", "note": "1s of C in AlMe2(OiPr), bonded to 3 H and Al, and to Mo of the surface; counted from free AlMe2(OiPr)'s C bonded to 3 H and Al (the one at 289.62 eV in r²SCAN, 1.95 Å from its heavy neighbour); its sort is unchecked against measurements", "r²SCAN": -1.47, "RPBE": -1.6, "PBEsol": -1.39}, {"member": "bare Ru(0001)", "note": "1s of C in AlMe2(OiPr), bonded to 3 H and Al, and to Ru of the surface; counted from free AlMe2(OiPr)'s C bonded to 3 H and Al; its sort is unchecked against measurements", "r²SCAN": -1.07, "RPBE": -1.19, "PBEsol": -0.98}, {"member": "bare Rh(111)", "note": "1s of C in AlMe2(OiPr), bonded to 3 H and Al, and to Rh of the surface; counted from free AlMe2(OiPr)'s C bonded to 3 H and Al (the one at 289.62 eV in r²SCAN, 1.95 Å from its heavy neighbour); its own record has a doubt; its sort is unchecked against measurements", "r²SCAN": -0.86, "RPBE": -0.97, "PBEsol": -0.76}, {"member": "bare W(110)", "note": "1s of C in AlMe2(OiPr), bonded to 3 H and Al, and to W of the surface; counted from free AlMe2(OiPr)'s C bonded to 3 H and Al (the one at 289.62 eV in r²SCAN, 1.95 Å from its heavy neighbour); its sort is unchecked against measurements", "r²SCAN": -1.31, "RPBE": -1.44, "PBEsol": -1.27}, {"member": "bare Ir(111)", "note": "1s of C in AlMe2(OiPr), bonded to 3 H and Al, and to Ir of the surface; counted from free AlMe2(OiPr)'s C bonded to 3 H and Al; its own record has a doubt; its sort is unchecked against measurements", "r²SCAN": -0.37, "RPBE": -0.49, "PBEsol": -0.29}], "agreement": {"margin": 0.1, "all methods": {"on_each_member's_sign": {"agree": 7, "disagree": 0}, "on_each_pair's_order": {"agree": 20, "disagree": 0, "too_close_to_tell": 1}}, "RPBE against r²SCAN": {"on_each_member's_sign": {"agree": 7, "disagree": 0}, "on_each_pair's_order": {"agree": 20, "disagree": 0, "too_close_to_tell": 1}, "mean_difference": -0.114, "mean_absolute_difference_as_percent_of_the_mean_size": 8.9, "mean_absolute_difference_in_changes_between_members_as_percent_of_their_mean_size": 4.3}, "PBEsol against r²SCAN": {"on_each_member's_sign": {"agree": 7, "disagree": 0}, "on_each_pair's_order": {"agree": 20, "disagree": 0, "too_close_to_tell": 1}, "mean_difference": 0.06, "mean_absolute_difference_as_percent_of_the_mean_size": 4.7, "mean_absolute_difference_in_changes_between_members_as_percent_of_their_mean_size": 6.1}}}, {"quantity": "shift from free AlMe2(OiPr)'s C bonded to 3 H and C, in eV", "methods_and_checks": ["Plane-wave PAW DFT in VASP 6.6.1, as the difference of total energies with and without a core hole, corrected on a surface for the hole's periodic images. Each functional takes the same structure, which r²SCAN+rVV10 in our DFT code relaxed, mostly from a learned potential's proposal. Each element's binding energies are tied to one measured line, so the functionals' agreement on their size shows little, and it's their changes between members that test them. The runs have a frozen core, and on our test molecules r²SCAN's 2p shifts of Al, Si, P and S were on average 6 to 7% larger than all-electron PySCF's, by up to 0.6 eV, and some metals' were off by as large a share or more. A small shift whose initial- and final-state parts nearly cancel can be off by a larger one. A member with unlike atoms of an element gives the sort that its note names. Unless the quantity names an element, that atom can be of another element from one member to the next, as the one that binds comes first. Outside metals each face has its own zero, its vacuum level, so a change of binding energy between faces includes that of their potentials, and spectra wouldn't show it as it stands. Members can differ in their site and coverage, and their own records have the known errors."], "members": [{"member": "bare Al(111)", "note": "1s of C in AlMe2(OiPr), bonded to 3 H and C; counted from free AlMe2(OiPr)'s C bonded to 3 H and C; its own record has a doubt; its sort is unchecked against measurements. With a hole in every cell the work function is under 2 eV, so the species probably draws too many electrons.", "r²SCAN": -0.89, "RPBE": -0.95, "PBEsol": -0.93}, {"member": "bare Cu(111)", "note": "1s of C in AlMe2(OiPr), bonded to 3 H and C; counted from free AlMe2(OiPr)'s C bonded to 3 H and C; its sort is unchecked against measurements", "r²SCAN": -1.11, "RPBE": -1.27, "PBEsol": -1.13}, {"member": "bare Mo(110)", "note": "1s of C in AlMe2(OiPr), bonded to 3 H and C; counted from free AlMe2(OiPr)'s C bonded to 3 H and C; its sort is unchecked against measurements", "r²SCAN": -0.74, "RPBE": -0.88, "PBEsol": -0.73}, {"member": "bare Ru(0001)", "note": "1s of C in AlMe2(OiPr), bonded to 3 H and C; counted from free AlMe2(OiPr)'s C bonded to 3 H and C; its sort is unchecked against measurements", "r²SCAN": -0.49, "RPBE": -0.61, "PBEsol": -0.48}, {"member": "bare Rh(111)", "note": "1s of C in AlMe2(OiPr), bonded to 3 H and C; counted from free AlMe2(OiPr)'s C bonded to 3 H and C; its own record has a doubt; its sort is unchecked against measurements", "r²SCAN": -0.85, "RPBE": -0.96, "PBEsol": -0.83}, {"member": "bare W(110)", "note": "1s of C in AlMe2(OiPr), bonded to 3 H and C; counted from free AlMe2(OiPr)'s C bonded to 3 H and C; its sort is unchecked against measurements", "r²SCAN": -0.61, "RPBE": -0.76, "PBEsol": -0.66}, {"member": "bare Ir(111)", "note": "1s of C in AlMe2(OiPr), bonded to 3 H and C; counted from free AlMe2(OiPr)'s C bonded to 3 H and C; its own record has a doubt; its sort is unchecked against measurements", "r²SCAN": -0.42, "RPBE": -0.51, "PBEsol": -0.38}], "agreement": {"margin": 0.1, "all methods": {"on_each_member's_sign": {"agree": 7, "disagree": 0}, "on_each_pair's_order": {"agree": 16, "disagree": 0, "too_close_to_tell": 5}}, "RPBE against r²SCAN": {"on_each_member's_sign": {"agree": 7, "disagree": 0}, "on_each_pair's_order": {"agree": 17, "disagree": 0, "too_close_to_tell": 4}, "mean_difference": -0.119, "mean_absolute_difference_as_percent_of_the_mean_size": 16.2, "mean_absolute_difference_in_changes_between_members_as_percent_of_their_mean_size": 14.5}, "PBEsol against r²SCAN": {"on_each_member's_sign": {"agree": 7, "disagree": 0}, "on_each_pair's_order": {"agree": 17, "disagree": 0, "too_close_to_tell": 4}, "mean_difference": -0.00429, "mean_absolute_difference_as_percent_of_the_mean_size": 3.7, "mean_absolute_difference_in_changes_between_members_as_percent_of_their_mean_size": 13.5}}}, {"quantity": "shift from the substrate's own line, of a surface atom that the species has changed, in eV", "methods_and_checks": ["Plane-wave PAW DFT in VASP 6.6.1, as the difference of total energies with and without a core hole, corrected on a surface for the hole's periodic images. Each functional takes the same structure, which r²SCAN+rVV10 in our DFT code relaxed, mostly from a learned potential's proposal. Each element's binding energies are tied to one measured line, so the functionals' agreement on their size shows little, and it's their changes between members that test them. The runs have a frozen core, and on our test molecules r²SCAN's 2p shifts of Al, Si, P and S were on average 6 to 7% larger than all-electron PySCF's, by up to 0.6 eV, and some metals' were off by as large a share or more. A small shift whose initial- and final-state parts nearly cancel can be off by a larger one. A member with unlike atoms of an element gives the sort that its note names. Unless the quantity names an element, that atom can be of another element from one member to the next, as the one that binds comes first. Outside metals each face has its own zero, its vacuum level, so a change of binding energy between faces includes that of their potentials, and spectra wouldn't show it as it stands. Members can differ in their site and coverage, and their own records have the known errors."], "members": [{"member": "bare Al(111)", "note": "2p3/2 of surface Al bonded to 6 Al, and to O of the species; its sort is unchecked against measurements", "r²SCAN": 0.51, "RPBE": 0.52, "PBEsol": 0.5}, {"member": "bare Cu(111)", "note": "2p3/2 of surface Cu bonded to 9 Cu, and to O of the species; its sort is unchecked against measurements", "r²SCAN": -0.37, "RPBE": -0.37, "PBEsol": -0.36}, {"member": "bare Mo(110)", "note": "3d5/2 of surface Mo bonded to 10 Mo, and to O of the species; its sort is unchecked against measurements", "r²SCAN": -0.08, "RPBE": -0.09, "PBEsol": -0.08}, {"member": "bare Ru(0001)", "note": "3d5/2 of surface Ru bonded to 9 Ru, and to O and Al of the species; its sort is unchecked against measurements", "r²SCAN": -0.14, "RPBE": -0.15, "PBEsol": -0.12}, {"member": "bare Rh(111)", "note": "3d5/2 of surface Rh bonded to 9 Rh, and to O of the species; its own record has a doubt; its sort is unchecked against measurements", "r²SCAN": -0.04, "RPBE": -0.08, "PBEsol": -0.07}, {"member": "bare W(110)", "note": "4f7/2 of surface W bonded to 10 W, and to O of the species; its sort is unchecked against measurements", "r²SCAN": 0.11, "RPBE": 0.1, "PBEsol": 0.13}, {"member": "bare Ir(111)", "note": "4f7/2 of surface Ir bonded to 9 Ir, and to O of the species; its own record has a doubt; its sort is unchecked against measurements", "r²SCAN": -0.08, "RPBE": -0.09, "PBEsol": -0.08}], "agreement": {"margin": 0.1, "all methods": {"on_each_member's_sign": {"agree": 3, "disagree": 0, "too_close_to_tell": 4}, "on_each_pair's_order": {"agree": 15, "disagree": 0, "too_close_to_tell": 6}}, "RPBE against r²SCAN": {"on_each_member's_sign": {"agree": 3, "disagree": 0, "too_close_to_tell": 4}, "on_each_pair's_order": {"agree": 15, "disagree": 0, "too_close_to_tell": 6}, "mean_difference": -0.01, "mean_absolute_difference_as_percent_of_the_mean_size": 6.8, "mean_absolute_difference_in_changes_between_members_as_percent_of_their_mean_size": 5.3}, "PBEsol against r²SCAN": {"on_each_member's_sign": {"agree": 4, "disagree": 0, "too_close_to_tell": 3}, "on_each_pair's_order": {"agree": 15, "disagree": 0, "too_close_to_tell": 6}, "mean_difference": 0.00143, "mean_absolute_difference_as_percent_of_the_mean_size": 6.8, "mean_absolute_difference_in_changes_between_members_as_percent_of_their_mean_size": 6.9}}}]}